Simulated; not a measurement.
{"formula": "InSn2Se4", "space_group": "I-42d", "property": "optical response and colour of a metal", "method": {"name": "r²SCAN+rVV10", "program": "dft", "known_error": "In our tests on 21 metals, its reflectance near 633 nm missed the measured one by 4 percentage points in the median, but by 19 to 28 in copper, TiN and AuAl₂, and in an earlier test by 38 in VN."}, "notes": ["The spectrum is that of independent particles, without local fields or spin–orbit coupling. The free electrons' damping isn't calculated, but taken as 0.1 eV. The transitions between bands are smeared by 0.1 eV, and their lifetimes, which would smooth peaks and dips, are left out.", "A reflectance is a flat surface's at normal incidence, and the colour is that of its mirror reflection in daylight. They and ε are means over polarisations. The film is free-standing and has that mean ε, and the sunlight is AM1.5G. The sphere is far smaller than the wavelength, and a value for a range is a mean over photon energy. The dip is the lowest clear local minimum from 390 to 750 nm, and its place is only rough.", "The lowest plasmon is taken as the first energy at which ε₁ rises through zero with an ε₂ under 2, or under 5 if that zero is sharp. The strongest peak of energy loss can lie far higher."], "structure": {"cell": {"a": 9.883, "c": 8.018}, "sites": [["In", "4a", 0, 0, 0], ["Sn", "8d", 0.2725, 0.25, 0.125], ["Se", "16e", 0.0356, 0.2469, 0.8804]], "relaxed_in": "r²SCAN+rVV10", "starting_structure": "a calculated one from the Alexandria database"}, "values": {"unscreened_plasma_energy_of_free_electrons_eV": 2.71, "least_unscreened_plasma_energy_over_polarisations_eV": 2.24, "polarisation_of_plasmon_and_onset": "across c", "lowest_plasmon_eV": 0.83, "interband_onset_eV": null, "width_of_clear_window_above_plasmon_eV": 0.0, "reflectance_percent": {"450 nm": 32, "550 nm": 39, "633 nm": 39, "650 nm": 38}, "permittivity_at_633_nm": {"ε1": 11, "ε2": 10}, "dip_in_reflectance": {"wavelength_nm": 460, "reflectance_percent": 32}, "interband_ε2": {"0.5 eV": 2.7, "0.75 eV": 1.5, "1 eV": 1.4, "1.25 eV": 2.2, "1.5 eV": 7.3, "2 eV": 11, "3 eV": 8.9, "5 eV": 8.9}, "colour_CIELAB": {"L*": 68, "a*": 0, "b*": 7, "C*": 7}, "sunlight_absorbed_by_an_opaque_piece_percent": 64, "daylight_through_a_10_nm_film_percent": 37, "width_of_hyperbolic_range_eV": 0.0, "absorption_of_a_small_sphere_in_water_um2_per_um3": {"400 to 700 nm": 10, "700 to 1350 nm": 2.9}, "mean_interband_ε2_from_800_to_2500_nm": 2.8}, "ground_state": {"method": "r²SCAN+rVV10", "program": "dft", "energy_above_hull_meV_per_atom": 71, "magnetic_order": "none"}, "notes_on_the_results": {"notes": ["The free electrons' plasma energy is 2.71 eV (2.9 across c and 2.2 along c). The plasmon is given for light polarised across c, where the crystal conducts best. With the transitions between bands, the lowest plasmon lies at 0.83 eV, where that polarisation's ε₁ rises through zero and ε₂, with the free electrons' part, is 3.3. With such a loss a zero counts only if its width is under a fifth of its energy, and this one's width is 0.16 eV, which depends on the assumed damping. By axis, the lowest plasmons are: 0.83 eV across c and 0.72 eV along c.", "Up to 8 eV, the mean ε₂ of the transitions between bands has local peaks of 12 at 2.2 eV and 14 at 3.9 eV. For light polarised across c, the ε₂ of the transitions between bands is already over 1 at 0.3 eV, the lowest energy that is looked at, so no onset is given. It is over 1 at the plasmon, so no clear window, in which it would stay under 1, opens there.", "At 633 nm, depending on the polarisation, it reflects 41% across c and 33% along c, a contrast of 8 points.", "Between 0.5 and 5 eV, a small sphere of it in water absorbs with its most prominent peak at 0.76 eV, where its cross-section for each volume is 16 μm² per μm³ and ε is −3.3 + 3.9i for the polarisation that absorbs most. By 5 eV that cross-section has risen further, to 55. The sphere's plasmon needs ε₁ near −3.5 and a small ε₂.", "From 4.16 eV to 4.66 eV, ε₁ is negative for one polarisation and positive for another, and that is the widest of several such stretches. But to count as hyperbolic it has to be larger in size than ε₂ in both, and no such range is 0.05 eV wide. Within that stretch it comes nearest at 4.50 eV, where ε is −1.1 + 12i across c and 1.0 + 12i along c."]}, "run_times": {"this_property": ["r²SCAN+rVV10 single point with independent-particle optics (14 atoms, 192 k-points, 48-point k-mesh for the optics, 213 bands, k·p interpolation between the k-points): 41 s on 16 vCPUs (AMD EPYC)."]}}